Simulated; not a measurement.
{"material": "amorphous SiO₂/largely crystalline HfO₂ with an oxide layer of 75% Ba and 25% Pb", "family": "dipole layers between amorphous silica and largely crystalline hafnia", "design": {"dopant": "Pb", "codopant": "Ba", "share": 75}, "added_cations_1e14_per_cm2": {"Ba": 5.44, "Pb": 1.81}, "method": "Learned potentials made this structure. NEP89 quenched the two films, and PET-MAD relaxed them, and then, with every mass set to 25 u, melted the middle of the stack at 5000 K, held it at 3200 K for 4.5 ps, cooled it to 1400 K in 9 ps and then to 100 K, and relaxed it. r²SCAN at 500 eV (PAW, Γ point, dipole correction) then relaxed it for up to 12 steps, towards 0.12 eV/Å. Atoms tagged 0 stayed where the potentials put them, and those tagged 2 moved as one body. The undoped stacks' and crystalline oxides' values were calculated beforehand in the DFT code, with the same PAW files. A threshold shift is the vacuum step of a blank, which is the same stack with a layer of HfO₂, less this stack's.", "check_against_measurements": "This method missed its check: for six elements, differences between mean shifts were 0.32 V off, where 0.25 was allowed and predicting no change gives 0.44. That supports a large change's direction, and not its size. The other quantities are unchecked. No measured shift was compared for Ba. No measured shift was compared for Pb.", "limits": "There is no silicon channel, gate metal or fixed charge, and the layer was put at the interface by hand. The potentials have no explicit long-range electrostatics. PET-MAD's energies favour large dipoles more than r²SCAN's do, so it probably exaggerates differences between layers. The slab's free faces can set its gap. The melt's height is fixed by an assumed volume for each oxide, which the added thickness mostly repeats.", "note": "This is one small glass. Its step scatters from glass to glass by 0.6 to 1.2 V, depending on the layer, so only the mean of many is a prediction. A state's shares are as the DFT code divides it among the atoms, and another division would give other shares.", "zero_of_the_shifts": "The blank only adds HfO₂ to HfO₂, which should shift nothing, yet its vacuum step lies 0.26 ± 0.05 V from that of the stack with no layer, for an unknown cause. So the zero of these shifts is unsure by about that much, and those from the blank were mostly more negative than the measured ones.", "threshold_shift_of_all_cells_V": {"mean": -1.368, "standard_error": 0.085, "cells": 128, "mean_from_the_stack_with_no_layer": -1.103}, "r2SCAN": {"vacuum_step_hafnia_less_silica_eV": 1.644, "slab_gap_eV": 2.583, "highest_filled_state_shares": {"O": 0.95, "Si": 0.0, "Hf": 0.04, "Pb": 0.0, "Ba": 0.0}, "lowest_empty_state_shares": {"O": 0.69, "Si": 0.28, "Hf": 0.0, "Pb": 0.0, "Ba": 0.03}, "threshold_shift_V": -2.612, "largest_force_left_eV_per_angstrom": 0.374, "dopants": {"Ba": {"effective_coordination_number": 4.81, "oxygen_bond_angstrom": 2.663, "share_of_its_oxygens_on_Si": 0.54, "share_of_its_oxygens_on_Hf": 0.54}, "Pb": {"effective_coordination_number": 2.86, "oxygen_bond_angstrom": 2.241, "share_of_its_oxygens_on_Si": 0.57, "share_of_its_oxygens_on_Hf": 0.57}}, "Si_O_Si_bridges": 43, "oxygens_on_one_Si": 10, "O_O_bonds": 0}, "structure_from_the_learned_potentials": {"cell_angstrom": [10.5, 10.5, 30.0], "elements": "O O O Si O O Si O O Si Si Si O O Si Si O Si O Si O Si Si Si O O Si O Si O O O Si Si O O Si O O Si O O Si O O O O O O O O O O Si O Si Si O O Si O O O O O O O O Si O O O O Hf Hf O O O O O O O O Hf Hf O O Hf O O O Hf O O O O Hf Hf O O O O Hf O Hf O O O Hf O Hf Hf O O O O O Hf Hf Hf O O O Hf Hf O O Hf O Hf O O O Hf O Hf O O O O Hf O Hf O Pb Ba O O O Ba O O Ba O O Ba Ba Ba Pb O", "tags": "0110111100111100010000100000110111010111101111010000110011100111100010102121122122212112121111111122221112222122121112211221221112222211211222111111111111111111", "positions_angstrom": [[9.99, 1.163, 5.48], [6.547, 1.444, 10.739], [2.152, 0.839, 14.081], [6.334, 0.602, 7.27], [0.052, 8.583, 9.372], [7.661, 3.71, 10.234], [0.089, 4.683, 11.215], [0.181, 9.532, 11.63], [8.33, 4.993, 7.972], [7.31, 4.896, 9.236], [10.457, 1.921, 9.458], [4.261, 8.552, 9.986], [7.928, 9.7, 11.012], [0.281, 3.171, 10.519], [10.016, 8.405, 7.86], [2.273, 7.023, 7.09], [2.165, 5.665, 6.192], [7.966, 6.354, 11.628], [5.89, 4.426, 8.556], [10.462, 2.546, 6.269], [2.137, 4.033, 8.261], [7.879, 7.685, 6.046], [7.952, 2.299, 10.95], [8.198, 4.75, 6.355], [9.816, 9.944, 7.359], [5.176, 10.099, 6.718], [4.969, 8.501, 6.94], [7.59, 0.715, 6.251], [3.454, 1.728, 13.755], [7.472, 6.281, 10.058], [8.616, 7.689, 7.484], [8.348, 2.382, 12.459], [2.812, 4.593, 12.245], [9.088, 9.268, 12.132], [2.608, 6.528, 8.615], [9.16, 5.197, 11.77], [9.007, 10.452, 6.034], [1.199, 4.865, 12.413], [3.037, 4.594, 10.593], [6.727, 10.401, 10.23], [4.486, 0.99, 12.762], [3.49, 7.952, 6.495], [4.975, 6.852, 12.498], [8.968, 10.042, 13.522], [8.987, 1.496, 9.942], [4.863, 8.021, 13.525], [8.546, 9.016, 5.283], [8.77, 7.657, 12.147], [6.987, 0.029, 8.634], [0.841, 7.789, 7.139], [8.214, 6.169, 5.512], [1.482, 3.083, 5.908], [4.492, 7.299, 10.959], [5.349, 7.334, 17.304], [6.249, 7.796, 6.202], [5.566, 3.624, 7.157], [2.113, 5.206, 9.388], [6.374, 6.036, 17.258], [1.039, 0.687, 9.759], [2.477, 4.132, 6.676], [10.492, 2.224, 7.851], [4.249, 2.164, 15.069], [5.208, 9.817, 10.457], [2.661, 9.162, 10.099], [3.902, 5.607, 12.855], [5.664, 2.043, 7.47], [4.088, 3.887, 6.529], [4.992, 8.235, 8.528], [1.015, 9.578, 10.225], [6.736, 4.058, 6.108], [0.651, 5.597, 9.977], [9.41, 3.754, 5.925], [3.554, 0.379, 22.704], [9.073, 0.37, 20.564], [2.141, 5.636, 23.188], [2.448, 0.437, 19.011], [2.379, 9.199, 21.084], [8.762, 2.137, 24.668], [8.764, 9.133, 24.669], [0.43, 8.573, 17.499], [1.026, 0.386, 22.903], [6.277, 3.887, 22.904], [0.704, 9.137, 24.715], [6.432, 5.604, 19.426], [10.058, 0.385, 24.295], [10.401, 0.481, 18.956], [10.158, 3.304, 18.594], [2.142, 9.135, 23.189], [4.861, 2.162, 20.772], [8.763, 5.637, 24.671], [4.892, 9.076, 20.788], [9.137, 3.885, 20.477], [7.742, 0.208, 19.063], [6.091, 8.781, 17.164], [2.452, 5.611, 21.076], [5.238, 3.9, 18.996], [3.609, 7.329, 20.596], [6.369, 2.072, 19.279], [8.805, 7.38, 22.711], [3.512, 9.133, 24.662], [8.806, 0.381, 22.712], [0.704, 2.136, 24.716], [1.219, 9.254, 19.16], [10.229, 2.168, 20.895], [8.601, 3.293, 16.999], [6.278, 0.388, 22.903], [3.552, 3.883, 22.705], [1.024, 3.886, 22.9], [4.805, 7.386, 24.29], [4.931, 5.645, 20.772], [7.394, 9.137, 23.196], [2.14, 2.137, 23.188], [7.651, 9.179, 21.099], [5.952, 2.136, 24.717], [7.661, 5.569, 21.089], [7.76, 4.013, 18.988], [5.084, 7.326, 18.955], [4.805, 0.385, 24.289], [10.058, 3.885, 24.294], [1.154, 2.104, 19.402], [2.37, 2.127, 21.069], [1.027, 7.385, 22.902], [6.279, 7.387, 22.905], [3.707, 3.915, 20.526], [4.805, 3.885, 24.289], [5.952, 5.635, 24.717], [7.671, 7.42, 19.188], [6.353, 9.162, 19.403], [3.034, 3.094, 12.784], [7.392, 2.137, 23.195], [3.51, 2.134, 24.659], [3.512, 5.637, 24.66], [0.705, 5.634, 24.715], [10.058, 7.385, 24.294], [2.396, 7.604, 19.067], [8.992, 7.316, 20.662], [3.554, 7.381, 22.704], [6.88, 2.17, 17.328], [10.156, 8.952, 20.468], [8.803, 3.884, 22.712], [7.393, 5.636, 23.197], [5.952, 9.138, 24.716], [3.799, 0.382, 20.58], [2.484, 3.62, 18.896], [7.895, 6.03, 15.41], [6.787, 1.641, 14.408], [9.337, 1.811, 15.824], [10.074, 5.694, 20.22], [9.452, 5.073, 16.546], [4.676, 4.104, 16.521], [7.685, 2.108, 20.914], [7.257, 3.969, 15.454], [3.622, 9.256, 15.274], [4.056, 7.014, 16.438], [6.533, 6.195, 12.416], [3.832, 1.709, 10.539], [0.999, 5.748, 17.993], [8.953, 9.873, 16.846], [10.374, 1.566, 13.8], [5.224, 0.373, 19.046]]}, "structure_after_r2SCAN": {"cell_angstrom": [10.5, 10.5, 30.0], "elements": "O O O Si O O Si O O Si Si Si O O Si Si O Si O Si O Si Si Si O O Si O Si O O O Si Si O O Si O O Si O O Si O O O O O O O O O O Si O Si Si O O Si O O O O O O O O Si O O O O Hf Hf O O O O O O O O Hf Hf O O Hf O O O Hf O O O O Hf Hf O O O O Hf O Hf O O O Hf O Hf Hf O O O O O Hf Hf Hf O O O Hf Hf O O Hf O Hf O O O Hf O Hf O O O O Hf O Hf O Pb Ba O O O Ba O O Ba O O Ba Ba Ba Pb O", "tags": "0110111100111100010000100000110111010111101111010000110011100111100010102121122122212112121111111122221112222122121112211221221112222211211222111111111111111111", "positions_angstrom": [[9.99, 1.163, 5.48], [6.539, 1.426, 10.742], [2.217, 0.89, 14.297], [6.334, 0.602, 7.27], [0.054, 8.581, 9.361], [7.64, 3.698, 10.219], [0.096, 4.662, 11.219], [0.232, 9.495, 11.613], [8.33, 4.993, 7.972], [7.31, 4.896, 9.236], [10.446, 1.912, 9.459], [4.274, 8.538, 10.001], [7.975, 9.714, 10.996], [0.292, 3.165, 10.485], [10.016, 8.405, 7.86], [2.273, 7.023, 7.09], [2.165, 5.665, 6.192], [7.959, 6.337, 11.621], [5.89, 4.426, 8.556], [10.462, 2.546, 6.269], [2.137, 4.033, 8.261], [7.879, 7.685, 6.046], [7.94, 2.287, 10.946], [8.198, 4.75, 6.355], [9.816, 9.944, 7.359], [5.176, 10.099, 6.718], [4.969, 8.501, 6.94], [7.59, 0.715, 6.251], [3.522, 1.598, 13.652], [7.474, 6.278, 10.043], [8.616, 7.689, 7.484], [8.378, 2.347, 12.431], [2.838, 4.552, 12.253], [9.132, 9.23, 12.104], [2.608, 6.528, 8.615], [9.158, 5.173, 11.746], [9.007, 10.452, 6.034], [1.216, 4.82, 12.404], [3.046, 4.587, 10.586], [6.739, 10.388, 10.241], [4.166, 0.76, 12.443], [3.49, 7.952, 6.495], [4.957, 6.864, 12.496], [9.055, 9.946, 13.513], [8.963, 1.512, 9.892], [4.814, 8.076, 13.449], [8.546, 9.016, 5.283], [8.81, 7.631, 12.06], [6.987, 0.029, 8.634], [0.841, 7.789, 7.139], [8.214, 6.169, 5.512], [1.482, 3.083, 5.908], [4.476, 7.253, 10.925], [5.879, 7.071, 16.969], [6.249, 7.796, 6.202], [5.566, 3.624, 7.157], [2.119, 5.204, 9.399], [6.887, 5.755, 16.916], [1.026, 0.671, 9.73], [2.477, 4.132, 6.676], [10.492, 2.224, 7.851], [4.599, 1.989, 14.767], [5.246, 9.772, 10.45], [2.674, 9.153, 10.046], [3.909, 5.591, 12.844], [5.664, 2.043, 7.47], [4.088, 3.887, 6.529], [4.992, 8.235, 8.528], [1.043, 9.564, 10.208], [6.736, 4.058, 6.108], [0.657, 5.587, 9.982], [9.41, 3.754, 5.925], [4.07, 0.054, 22.368], [9.589, 0.045, 20.238], [2.658, 5.31, 22.852], [3.002, 0.136, 18.645], [2.884, 8.902, 20.714], [9.278, 1.812, 24.332], [9.28, 8.808, 24.333], [1.304, 8.569, 16.912], [1.542, 0.061, 22.567], [6.794, 3.562, 22.568], [1.221, 8.812, 24.379], [6.937, 5.298, 19.103], [10.574, 0.06, 23.96], [10.936, 0.167, 18.65], [10.656, 2.986, 18.283], [2.659, 8.81, 22.853], [5.388, 1.847, 20.447], [9.279, 5.312, 24.335], [5.412, 8.752, 20.464], [9.639, 3.549, 20.183], [8.27, -0.114, 18.737], [6.642, 8.501, 16.871], [2.964, 5.286, 20.708], [5.742, 3.594, 18.668], [4.12, 7.011, 20.258], [6.867, 1.757, 18.969], [9.322, 7.055, 22.375], [4.028, 8.808, 24.326], [9.322, 0.056, 22.376], [1.22, 1.811, 24.38], [1.788, 8.971, 18.807], [10.755, 1.848, 20.579], [9.061, 3.054, 16.752], [6.794, 0.063, 22.567], [4.069, 3.558, 22.369], [1.541, 3.56, 22.564], [5.322, 7.06, 23.954], [5.447, 5.343, 20.444], [7.91, 8.812, 22.86], [2.657, 1.812, 22.852], [8.191, 8.849, 20.76], [6.468, 1.811, 24.381], [8.164, 5.239, 20.749], [8.257, 3.695, 18.662], [5.599, 7.017, 18.618], [5.321, 0.06, 23.953], [10.574, 3.56, 23.958], [1.669, 1.79, 19.075], [2.895, 1.805, 20.72], [1.544, 7.06, 22.566], [6.795, 7.062, 22.569], [4.221, 3.603, 20.202], [5.322, 3.56, 23.953], [6.469, 5.31, 24.381], [8.194, 7.085, 18.848], [6.881, 8.843, 19.088], [3.084, 3.055, 12.765], [7.909, 1.812, 22.859], [4.027, 1.809, 24.323], [4.029, 5.312, 24.324], [1.222, 5.309, 24.379], [10.574, 7.06, 23.958], [2.906, 7.286, 18.706], [9.492, 6.975, 20.343], [4.071, 7.056, 22.368], [7.375, 1.82, 17.01], [10.653, 8.566, 19.973], [9.319, 3.559, 22.376], [7.909, 5.311, 22.861], [6.468, 8.813, 24.38], [4.324, 0.065, 20.259], [3.003, 3.299, 18.542], [8.39, 5.719, 15.107], [7.06, 1.258, 14.44], [9.823, 1.562, 15.604], [10.576, 5.351, 19.906], [9.956, 4.81, 16.26], [5.035, 3.936, 16.262], [8.212, 1.785, 20.57], [7.717, 3.683, 15.231], [3.511, 9.038, 15.509], [4.575, 6.729, 16.13], [6.522, 6.204, 12.39], [3.807, 1.746, 10.397], [1.511, 5.349, 17.772], [9.522, 9.616, 16.545], [10.626, 1.526, 13.604], [5.744, 0.05, 18.729]]}, "run_times": ["melt and quench of 2 cells with the learned potential PET-MAD, 64 runs (160 atoms): 2,989 to 5,808 s each on 4 vCPUs (AMD EPYC, Intel Xeon).", "r²SCAN relaxation, 128 runs (160 atoms): 133 to 1,210 s each on 16 vCPUs (AMD EPYC, Intel Xeon).", "HSE06 single point, 4 runs (160 atoms): 426 to 1,100 s each on 16 vCPUs (AMD EPYC, Intel Xeon)."]}